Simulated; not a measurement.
{"formula": "Ag2InGaTe4", "space_group": "I-42m", "property": "Seebeck coefficient against doping and temperature", "of": {"carriers": "electrons"}, "method": {"name": "Boltzmann equation at a constant relaxation time, on HSE06's bands with spin–orbit coupling, as our own script fitted them to its levels and r²SCAN's", "program": "The DFT code and BoltzTraP2 26.3.1", "known_error": "In our tests on five undoped semimetals at 300 K, it had the wrong sign in two, and missed the measured coefficients by 8 to 79 μV/K, while it gave another, Fe₂VAl, a false gap of about 1 eV. In later tests with the DFT code on ScAs and WSi₂, whose bands overlap by over 1 eV, it had the right signs, and missed their small coefficients by up to 7 μV/K. In our tests on 16 doped crystals with gaps under 1 eV in r²SCAN, it missed 66 measured coefficients by 20 μV/K in the median, and nine in ten by under 70."}, "notes": ["BoltzTraP2 interpolated the bands from 145 k-points that symmetry leaves distinct, and misses further points near the edges by about 2 meV.", "Each mass is that of one parabolic band with as many electrons and the same conductivity or Seebeck coefficient. Those are of the electrons alone, and count the undoped crystal's own among them.", "The values without an axis are for grains of all orientations side by side.", "While one sign of carrier conducts, the coefficient depends on how the relaxation time changes with energy, and not on its length. The second set of values has scattering in proportion to the density of states, which in doped crystals missed measurements by more, nearly always falling short, and sometimes had the wrong sign.", "Doping only moves the Fermi level in the static crystal's bands, which is crude at 10²¹ per cm³. Phonon drag and polarons are left out, and whether the crystal can be so doped or so heated isn't calculated.", "The remaining notes are on the crystal's structure and ground state.", "r²SCAN+rVV10 puts Cu's and Ag's filled d levels too high, so such a compound's gap is typically 0.6 to 1.1 eV too narrow, and can close.", "With spin–orbit coupling a gap in r²SCAN+rVV10 is usually too narrow, so it needn't be nearer the real one than the gap without."], "caution": "Some of these results are doubtful; see the notes after them.", "values": {"net_doping_per_cm3": [1e+18, 1e+19, 1e+20, 1e+21], "seebeck_coefficient_microvolt_per_K": {"300 K": [-173, -73, -52, null], "600 K": [-295, -164, -97, null], "900 K": [-284, -244, -137, null]}, "seebeck_coefficient_with_scattering_by_density_of_states_microvolt_per_K": {"300 K": [-114, 2, -15, null], "600 K": [-197, -39, -10, null], "900 K": [-226, -93, -12, null]}, "seebeck_coefficient_by_axis_microvolt_per_K": {"a": {"300 K": [-173, -73, -53, null], "600 K": [-296, -165, -99, null], "900 K": [-287, -246, -140, null]}, "c": {"300 K": [-174, -73, -49, null], "600 K": [-295, -162, -93, null], "900 K": [-275, -238, -129, null]}}, "conductivity_over_relaxation_time_1e18_per_ohm_m_s": {"300 K": [0.32, 2.3, 13, null], "600 K": [0.26, 2.0, 13, null], "900 K": [0.33, 1.7, 12, null]}, "conductivity_over_relaxation_time_by_axis_1e18_per_ohm_m_s": {"a": {"300 K": [0.34, 2.5, 15, null], "600 K": [0.27, 2.1, 14, null], "900 K": [0.35, 1.8, 13, null]}, "c": {"300 K": [0.28, 2.0, 11, null], "600 K": [0.22, 1.8, 11, null], "900 K": [0.28, 1.5, 10, null]}}, "undoped_seebeck_coefficient_microvolt_per_K": {"300 K": -472, "600 K": -275, "900 K": -200}, "undoped_seebeck_coefficient_with_scattering_by_density_of_states_microvolt_per_K": {"300 K": -716, "600 K": -377, "900 K": -255}, "undoped_seebeck_coefficient_by_axis_microvolt_per_K": {"a": {"300 K": -444, "600 K": -274, "900 K": -205}, "c": {"300 K": -545, "600 K": -276, "900 K": -187}}, "undoped_conductivity_over_relaxation_time_1e18_per_ohm_m_s": {"300 K": 0.00013, "600 K": 0.028, "900 K": 0.23}, "undoped_conductivity_over_relaxation_time_by_axis_1e18_per_ohm_m_s": {"a": {"300 K": 0.00014, "600 K": 0.03, "900 K": 0.25}, "c": {"300 K": 0.00011, "600 K": 0.024, "900 K": 0.2}}, "undoped_carriers_of_each_sign_per_cm3": {"300 K": 300000000000000.0, "600 K": 8.7e+16, "900 K": 9.5e+17}, "fermi_level_above_the_conduction_band_bottom_eV": {"300 K": [0.03, 0.17, 0.37, null], "600 K": [-0.03, 0.13, 0.35, null], "900 K": [-0.09, 0.07, 0.32, null]}, "conductivity_mass_in_electron_masses": {"300 K": [0.087, 0.12, 0.21, null], "600 K": [0.11, 0.14, 0.22, null], "900 K": [0.15, 0.17, 0.23, null]}, "seebeck_mass_in_electron_masses": {"300 K": [0.076, 0.12, 0.38, null], "600 K": [0.11, 0.16, 0.38, null], "900 K": [0.18, 0.22, 0.39, null]}, "highest_power_factor_over_relaxation_time_1e10_W_per_m_K2_s": {"300 K": 3.6, "600 K": 13, "900 K": 25}, "doping_at_that_power_factor_per_cm3": {"300 K": 8e+19, "600 K": 1e+20, "900 K": 2e+20}, "seebeck_coefficient_at_that_power_factor_microvolt_per_K": {"300 K": -56, "600 K": -84, "900 K": -102}, "with_a_coefficient_of_at_least_100_microvolt_per_K": {"highest_power_factor_over_relaxation_time_1e10_W_per_m_K2_s": {"300 K": 1.0, "600 K": 12}, "doping_at_that_power_factor_per_cm3": {"300 K": 2e+18, "600 K": 9e+19}, "seebeck_coefficient_at_that_power_factor_microvolt_per_K": {"300 K": -123, "600 K": -100}}, "gap_of_these_bands_eV": 0.43}, "structure": {"cell": {"a": 6.249, "c": 12.999}, "sites": [["Ag", "4d", 0, 0.5, 0.25], ["In", "2a", 0, 0, 0], ["Ga", "2b", 0, 0, 0.5], ["Te", "8i", 0.2372, 0.2372, 0.3763]], "relaxed_in": "r²SCAN+rVV10", "starting_structure": "a calculated one from the Alexandria database"}, "ground_state": {"method": "r²SCAN+rVV10", "program": "dft", "energy_above_hull_meV_per_atom": 18, "magnetic_order": "none"}, "notes_on_the_results": {"notes": ["The bands are r²SCAN's, corrected by a fit to HSE06's own levels at 47 k-points. Near the edges the fit misses a point that is left out of it by about 8 meV, on average.", "The bands have a gap of 0.43 eV, against a gap of 0.04 eV in r²SCAN with spin–orbit coupling. HSE06 was made self-consistent on a thin k-mesh, which can widen a narrow gap by about 0.05 eV.", "Within 0.3 eV of their bottom, the conduction bands have minima at Γ (one valley) and at the zone-boundary point k = (0.5, 0.5, 0) (2 valleys, 0.23 eV higher). Here k is in the reciprocal axes of the conventional cell. Valleys with a barrier of under 15 meV between them count as one.", "The undoped crystal's own electrons and holes change the coefficient by 10 μV/K or more up to 10¹⁸ per cm³ at 900 K, and the second set's often at heavier doping and lower temperature too. Those values hang on the gap, and on giving electrons and holes the same relaxation time.", "The undoped values hang on the gap, and the coefficient above all on the assumption that electrons and holes have the same relaxation time. At 300 and 600 K they hold only for a perfect crystal, since a real one's defects can outnumber so few carriers.", "A null Seebeck coefficient at one doping is where the Fermi level would lie over 0.5 eV beyond the gap, which wasn't calculated.", "The highest power factor is sought among the dopings of 10¹⁷ to 10²¹ per cm³ that give the coefficient the carriers' own sign, and leave the Fermi level within 0.5 eV of the gap. At 300 and 600 K its coefficient is under 100 μV/K in size, so the carriers' own conduction of heat would leave a poor thermoelectric.", "The remaining notes are on the crystal's structure and ground state.", "Another structure of this formula, one from the Materials Project in space group I-4, lies 17 meV per atom below the crystal."]}, "run_times": {"this_property": ["r²SCAN single point, 2 runs (8 atoms): 11 s (36 k-points) and 19 s (147 k-points) on 4 vCPUs (Intel Xeon).", "r²SCAN single point with band energies, 4 runs (8 atoms, 5×5×5 k-mesh): from 20 s (bands at 10 k-points) to 55 s (bands at 61 k-points) on 4 vCPUs (Intel Xeon), summing to 2.0 min.", "r²SCAN+SOC single point with band energies, 5 runs (8 atoms, 75 k-points): from 12 s (bands at 18 k-points) to 36 s (bands at 74 k-points) on 16 vCPUs (AMD EPYC), summing to 1.8 min.", "r²SCAN+SOC single point with band energies (8 atoms, 75 k-points, bands at 5 k-points): 33 s on 4 vCPUs (AMD EPYC).", "Gaussian-process model of a hybrid's correction to the bands, 4 runs: 1 to 3 s each on 4 vCPUs (AMD EPYC), summing to 8 s.", "HSE06+SOC single point with band energies, 3 runs (8 atoms, 16 k-points, light settings): from 2.2 min (bands at 12 k-points) to 2.7 min (bands at 18 k-points) on 16 vCPUs (AMD EPYC), summing to 7.2 min.", "BoltzTraP2, band interpolation and Boltzmann transport (8 atoms, 10 bands, 145 irreducible k-points): 9 s on 4 vCPUs (AMD EPYC).", "BoltzTraP2, band interpolation and search for valleys (8 atoms, 10 bands, 145 irreducible k-points): 6 s on 4 vCPUs (AMD EPYC).", "Together these used 2.6 vCPU-hours."]}}